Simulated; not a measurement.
{"property": "binding of a point defect to a dislocation", "host": "GaAs", "host_structure": "zinc-blende", "dislocation": "perfect screw dislocation", "burgers_vector": "1/2⟨110⟩, 4.01 Å long", "line": "⟨110⟩", "form": "glide set, reconstructed with a double period, which in r²SCAN lies 0.04 eV/Å above the lowest form found", "defect": "Si in place of Ga", "series": ["Substitutes for Ga, and its vacancy, at the perfect screw dislocation (glide set) in GaAs, by defect", "Si in place of Ga at the dislocations of GaAs, by dislocation"], "definition": "The defect's energy in the perfect crystal less that at its best place found at the core, each over the same cell without it, so that a positive value means attraction. The defect is defined by the atoms added and removed, and may take any shape. The main value has the Fermi level at the middle of each method's own gap, and on each side the charge that HSE06 makes stable there, among those found. The cores' own bands keep their filling.", "cell": "A periodic cell of 576 atoms, 16.0 Å long along the line, has two straight dislocations of opposite sign. Each lies 20 Å from the nearest other, and the cell was strained to cancel its mean stress, except along the line. They were begun undissociated, and the cell is too small for widely split partials. One dislocation takes the defect.", "method": "Plane-wave PAW DFT in our DFT code, at 0 K, with no vibrations or spin–orbit coupling. Every run has a cutoff of 330 eV (the middle of its fade, and below the program's default for many elements), with our DFT code's larger frozen core for As, and Gaussian smearing of 0.01 eV. r²SCAN relaxed the structures, at its own lattice. The values in HSE06 and a dielectric-dependent r²SCAN hybrid (8.6% exact exchange, which is 1/ε∞ in r²SCAN) are single points on those. Each supercell's energy follows our DFT code's search for lower electronic states, magnetic ones included. The reference is a perfect supercell of 576 atoms with the same length along the line. Forces are under 0.02 eV/Å, at the k-point (¼, ¼, ¼). Charged cells have Kumagai and Oba's correction, with r²SCAN's static permittivity (a mean of 13.7), and the two cells are aligned by the potential at the atoms farthest from the cores. A charge counts only where our own test finds its carriers bound to the defect, and not spread through the cell or along a core. A carrier that only a hybrid's own relaxation would trap is missed.", "search": "At the core the learned potential PET-MAD made 63 relaxations, from unlike sites and from random leaps. At each charge of the main search another learned potential relaxed 43 starts. DFT relaxed 23 structures: the lowest of those and some sites picked for their strain or bonding, and at other charges its own lowest and some with a bond opened. The perfect crystal was searched likewise, with 6 in DFT.", "known_errors": "This kind of calculation missed its small check against measurements. In Si, r²SCAN binds neutral O 44% and neutral B 90% more strongly than measured, and neutral Au 53% more weakly, though measurements average over sites. A weaker check of sites, mostly against images of nitride alloys, passed with 9 of 10: in eight cases in GaN, AlN and diamond (four from one experiment) r²SCAN puts the solute on the observed side of the core, as its size alone would, and in GaN it picks the dislocation that gathers more Al, but not the one that gathers more Mg. Binding energies in other hosts, and the charge levels, are unchecked. In 15 repeats, a cell with 1.8 times the atoms changed r²SCAN's binding by 0.025 eV (3%) on average, and by up to 0.08 eV (20%) for a charged dopant in GaAs. In 5, a longer line changed it by 0.016 eV (1%) on average. In 29 random cases, two searches from different seeds, one twice as wide and neither with exchanges of atoms, gave main values within 0.05 eV in 25. For a vacancy and an interstitial in SiC they differed by 0.6 and 0.7 eV (19 and 66%). In 6 cases the energy at some charge differed by over 0.1 eV, so the other charges and the levels are less sure. On 67 bindings in 14 semiconductors, r²SCAN in VASP differed by 0.024 eV (2%) on average, and at most by 0.18 eV (43%), for Cu in InP. That leaves out five in which VASP ended in another spin state, and those in which it gave no value. In 58 tests of r²SCAN, PBEsol and RPBE on small cells, these settings gave forces within 0.5% of those at 600 eV with the default cores.", "charge": {"at_the_core": 0, "in_the_perfect_crystal": 1}, "binding_energy_eV": {"r²SCAN": 0.3, "HSE06": 0.22, "dielectric-dependent r²SCAN hybrid": 0.32}, "agreement": "All find attraction. They span 0.10 eV, or 36% of their mean size.", "by_charge": {"+1": {"r²SCAN at the core": "3 As + 1 Ga at 2.36–2.68 Å, 0.0 μB", "r²SCAN in the perfect crystal": "4 As at 2.40 Å, 0.0 μB", "binding_eV": {"r²SCAN": 0.2, "HSE06": 0.19}}, "0": {"r²SCAN at the core": "3 As + 1 Ga at 2.34–2.58 Å, 1.0 μB", "r²SCAN in the perfect crystal": "leaves electrons in a band"}, "−1": {"r²SCAN at the core": "3 As + 1 Ga at 2.31–2.52 Å, 0.0 μB", "r²SCAN in the perfect crystal": "3 As at 2.40 Å, 0.0 μB, and metastable, as freeing carriers to a band gains 1.30 eV"}, "−3": {"r²SCAN at the core": "changes the other dislocation's bonds, probably by passing carriers to it", "r²SCAN in the perfect crystal": "not calculated"}}, "charge_levels": {"about": "Transitions between the charges that count, in eV above the perfect crystal's valence edge, so with no shallow, hydrogen-like ones. HSE06 has only the charges that r²SCAN makes stable in or near its gap, at the core or in the crystal. The core's are given only within the window in which the clean core stays neutral, as judged by the clean array's bands and by opening a bond to trap two carriers. Here it's narrowed by a deeper trap, which separate runs found by relaxing a guest's charged form without the guest.", "r²SCAN": {"crystal's_gap": 0.96, "in_the_perfect_crystal": "none found", "window": [0.14, 0.79], "at_the_core": {"+1/0": 0.37, "0/−1": 0.67}, "binding_eV_with_the_Fermi_level_at_the_window's_ends": [0.2, 0.73]}, "HSE06": {"crystal's_gap": 1.36, "in_the_perfect_crystal": "none found", "window": [0.17, 1.1], "at_the_core": {"+1/0": 0.65, "0/−1": 0.88}, "binding_eV_with_the_Fermi_level_at_the_window's_ends": [0.19, 0.86]}}, "by_place": {"about": "r²SCAN's binding at each unlike place that it relaxed, with the charge +1 there and in the perfect crystal.", "columns": ["x from the core's middle (Å)", "y", "the clean site's volume (% over the crystal's)", "nearest atoms", "binding (eV)"], "rows": [[-1.1, 0.7, 5.3, "3 As + 1 Ga at 2.36–2.68 Å", 0.2], [-1.0, 0.8, 5.5, "3 As + 1 Ga at 2.37–2.68 Å", 0.2], [-4.4, 0.6, -3.1, "4 As at 2.36–2.42 Å", 0.19], [-2.1, 3.9, 0.7, "4 As at 2.38–2.43 Å", 0.03], [9.8, -9.3, 0.2, "4 As at 2.40 Å", 0.0, "between the dislocations"], [0.5, -2.8, 5.7, "4 As at 2.41–2.46 Å", -0.19]]}, "structures_in_r²SCAN": {"about": "Of the main states. Atoms are given in Å from the guest, with z along the line, and at the core y normal to {111}. The crystal's nearest neighbours are 2.45 Å apart. A Löwdin charge depends on its basis, and suits only a comparison of the two places.", "clean_core": {"period_ang": 8.02, "in_8.02_ang_of_line": {"rings_of_3_4_5_or_7_atoms": {"5": 4, "7": 8}, "atoms_without_their_four_usual_neighbours": {"As bonded to 1 As and 3 Ga": 2, "Ga bonded to 3 As and 1 Ga": 2}}, "shortest_and_longest_bonds_ang": {"Ga–As": [2.39, 2.62], "As–As": [2.59, 2.59], "Ga–Ga": [2.61, 2.61]}, "least_and_greatest_bond_angle_deg": [91, 127]}, "at_the_core": {"ang_from_the_core's_middle": 1.3, "clean_site's_Voronoi_volume_percent_over_the_crystal's": 5.3, "clean_site's_neighbours": {"As": 3, "Ga": 1}, "electron's_potential_energy_at_the_clean_site_over_the_far_atoms'_eV": 0.24, "nearest_atoms": "3 As + 1 Ga at 2.34–2.58 Å", "ang_off_its_site": 0.09, "host_atoms_that_moved_over_0.3_bonds": 0, "Lowdin_charge_e": 0.26, "moment_added_to_the_cell_muB": 1.0, "guest's_Hirshfeld_moment_muB": 0.04, "atoms": ["Si 0.00 0.00 0.00", "As 1.62 -1.04 -1.32", "As -2.14 -0.93 -0.44", "As 0.11 2.25 -0.99", "Ga -0.02 0.10 2.58", "Ga -1.07 3.27 0.95", "Ga -3.38 -0.12 1.51", "Ga 3.77 -0.24 -0.42", "As 0.14 2.49 2.90", "Ga -1.95 -3.38 0.09", "Ga 1.55 -3.49 -1.23", "Ga -3.21 -0.08 -2.59", "As -2.11 -0.90 3.50", "Ga 2.46 3.02 -1.61", "As -3.35 2.35 1.20", "As 3.69 2.18 0.26", "As 1.67 -1.13 3.89"]}, "in_the_perfect_crystal": {"nearest_atoms": "4 As at 2.40 Å", "ang_off_its_site": 0.0, "host_atoms_that_moved_over_0.3_bonds": 0, "Lowdin_charge_e": 0.38, "moment_added_to_the_cell_muB": 0.0, "charge_correction_eV": 0.06, "atoms": ["Si 0.00 0.00 0.00", "As 0.00 2.40 0.00", "As -2.26 -0.80 0.00", "As 1.13 -0.80 -1.96", "As 1.13 -0.80 1.96", "Ga 3.49 0.02 -1.98", "Ga -1.17 3.26 -2.03", "Ga 3.49 0.02 1.98", "Ga -3.46 0.02 -2.03", "Ga 1.14 -3.29 -1.98", "Ga -1.17 3.26 2.03", "Ga 1.14 -3.29 1.98", "Ga 2.34 3.26 0.00", "Ga -3.46 0.02 2.03", "Ga -2.29 -3.29 0.00", "Ga -0.03 0.02 -4.01", "Ga -0.03 0.02 4.01"]}}, "run_times": ["r²SCAN relaxation of the host alone in the dipole's cell, with a search for lower electronic states, in our DFT code (576 atoms): 50 s on one H100.", "a search of a defect's sites and shapes, with the learned potential PET-MAD, 2 runs (576 atoms): 178 to 278 s each on 16 vCPUs (AMD EPYC).", "r²SCAN relaxation of the defect in the dipole's cell, with a search for lower electronic states, in our DFT code, 23 runs (576 atoms): 45 to 119 s each on one H100.", "relaxations with a learned potential, and not DFT, 7 runs (576 atoms): 4 to 12 s each on one shared H100.", "HSE06 single point of the defect in the dipole's cell, with a search for lower electronic states, in our DFT code, 4 runs (576 atoms): 98 to 110 s each on one H100.", "HSE06 single point of the host alone in the dipole's cell, with a search for lower electronic states, in our DFT code (576 atoms): 85 s on one H200.", "r²SCAN relaxation of carriers that the clean core traps, in the dipole's cell, with a search for lower electronic states, in our DFT code, 3 runs (576 atoms): 52 to 392 s each on one H200.", "HSE06 single point of carriers that the clean core traps, in the dipole's cell, with a search for lower electronic states, in our DFT code, 2 runs (576 atoms): 87 to 94 s each on one H200.", "r²SCAN relaxation of carriers that the clean core traps, in the dipole's cell, with a search for lower electronic states, in our DFT code (576 atoms): 57 s on one H100.", "dielectric-dependent r²SCAN hybrid single point of the defect in the dipole's cell, with a search for lower electronic states, in our DFT code (576 atoms): 133 s on one H100.", "dielectric-dependent r²SCAN hybrid single point of the host alone in the dipole's cell, with a search for lower electronic states, in our DFT code (576 atoms): 117 s on one H200.", "r²SCAN relaxation of the host alone in the perfect supercell, with a search for lower electronic states, in our DFT code (576 atoms): 41 s on one H100.", "r²SCAN relaxation of the defect in the perfect supercell, with a search for lower electronic states, in our DFT code, 6 runs (576 atoms): 44 to 122 s each on one H200.", "HSE06 single point of the defect in the perfect supercell, with a search for lower electronic states, in our DFT code (576 atoms): 89 s on one H200.", "HSE06 single point of the host alone in the perfect supercell, with a search for lower electronic states, in our DFT code (576 atoms): 87 s on one H200.", "dielectric-dependent r²SCAN hybrid single point of the defect in the perfect supercell, with a search for lower electronic states, in our DFT code (576 atoms): 124 s on one H200.", "dielectric-dependent r²SCAN hybrid single point of the host alone in the perfect supercell, with a search for lower electronic states, in our DFT code (576 atoms): 114 s on one H200."]}